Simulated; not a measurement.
{"formula": "MgAu2F12", "space_group": "C2/c", "property": "band gap under pressure", "method": {"name": "r²SCAN, from cells of slightly less and more volume with the shape and atoms relaxed, at 0 K", "program": "dft", "known_error": "In our tests of r²SCAN on nine mostly stiff crystals without moments, the gap's dE/d ln V was on average 1.0 eV from the measured one and its dE/dP 7 meV per GPa, though a soft crystal's error per GPa can be many times that."}, "notes": ["The slopes leave out spin–orbit coupling, which can change them.", "The remaining notes are on the crystal's structure and ground state.", "In our tests on compounds of Rh, Ir, Pd, Pt or Au with oxygen or a halogen, the gap in r²SCAN was typically 30 to 50% narrower than HSE06's, which may itself be too wide."], "caution": "Some of these results are doubtful; see the notes after them.", "values": {"gap_slope_with_pressure_meV_per_GPa": -1.5, "gap_slope_with_log_volume_eV": 0.04, "least_direct_gap_slope_with_log_volume_eV": 0.04, "hydrostatic_bulk_modulus_GPa": 28.1}, "structure": {"cell": {"a": 10.528, "b": 8.468, "c": 9.823, "beta": 117.09}, "sites": [["Mg", "4e", 0, 0.1655, 0.25], ["Au", "8f", 0.2486, 0.0011, 0.6231], ["F", "8f", 0.1252, 0.1582, 0.4771], ["F", "8f", 0.1258, -0.0019, 0.7238], ["F", "8f", 0.1327, 0.3501, 0.7369], ["F", "8f", 0.1314, 0.333, 0.2414], ["F", "8f", 0.1326, 0.158, 0.9922], ["F", "8f", 0.1339, 0.4956, 0.4745]], "relaxed_in": "r²SCAN", "starting_structure": "a guess, made by putting other elements into another crystal's structure, and relaxing or resizing it with learned potentials"}, "ground_state": {"method": "r²SCAN", "program": "dft", "energy_above_hull_meV_per_atom": 0, "band_gap_eV": 2.46, "band_gap_with_spin_orbit_eV": 2.46, "magnetic_order": "none"}, "notes_on_the_results": {"notes": ["With 2% less and more volume (steps of 0.02 in ln V), and the shape and atoms relaxed, the pressure changes by +0.60 and −0.52 GPa, which is a bulk modulus of 28.1 GPa. Each 1% of volume changes a by 0.15%, b by 0.38% and c by 0.42%, and the angles too.", "The r²SCAN gap changes by −1 meV when squeezed and by +1 meV when stretched, so dE/d ln V is 0.04 eV and dE/dP is −1.5 meV per GPa.", "The gap stays direct, so the least direct gap has nearly the same slope.", "A slope of under 1 eV in the volume is within the method's error, so even its sign is unsure."]}, "run_times": {"this_property": ["r²SCAN relaxation in a fixed cell, 9 runs (30 atoms, 128 k-points): from 13 s (1 step) to 40 s (5 steps) on 16 vCPUs (AMD EPYC), summing to 4.3 min.", "r²SCAN single point with band energies, 3 runs (30 atoms, bands at 56 k-points): from 13 s (36 k-points) to 16 s (30 k-points) on 16 vCPUs (AMD EPYC), summing to 44 s.", "Together these used 81 vCPU-minutes."]}}